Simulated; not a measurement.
{"formula": "Ba3TaNb4O15", "space_group": "P4/mbm", "property": "plasma frequency and Fermi velocity", "method": {"name": "r²SCAN", "program": "The DFT code and BoltzTraP2 26.3.1", "known_error": "In our tests on 28 metals, its plasma frequencies missed the measured ones by 13% in the median and were mostly too high, most of all in the magnets Fe and FeSn, at 1.7 and 2.6 times the measured."}, "notes": ["BoltzTraP2 interpolated the bands from 630 irreducible k-points. The sums over the Fermi surface are at 300 K, without spin–orbit coupling. The plasma frequency is Drude's, unscreened. All electrons are taken to have one mean free path λ, which isn't calculated. Correlations that make electrons heavier are left out."], "caution": "Some of these results are doubtful; see the notes after them.", "structure": {"cell": {"a": 12.647, "c": 3.986}, "sites": [["Ba", "2a", 0, 0, 0], ["Ba", "4g", 0.1696, 0.6696, 0], ["Ta", "2c", 0, 0.5, 0.5], ["Nb", "8j", 0.0775, 0.213, 0.5], ["O", "2d", 0, 0.5, 0], ["O", "4h", 0.2809, 0.7809, 0.5], ["O", "8i", 0.0775, 0.2089, 0], ["O", "8j", 0.0073, 0.6559, 0.5], ["O", "8j", 0.0695, 0.8601, 0.5]], "relaxed_in": "r²SCAN", "starting_structure": "a calculated one from the Materials Project"}, "values": {"plasma_frequency_eV": 1.98, "rms_fermi_velocity_1e5_m_per_s": 4.89, "resistivity_times_mean_free_path_1e-16_ohm_m2": 63.1, "lowest_plasma_frequency_eV": 0.79, "highest_plasma_frequency_eV": 3.25, "resistivity_times_mean_free_path_along_best_axis_1e-16_ohm_m2": 24.6, "resistivity_times_mean_free_path_along_worst_axis_1e-16_ohm_m2": 292}, "ground_state": {"method": "r²SCAN", "program": "dft", "energy_above_hull_meV_per_atom": 0, "magnetic_order": "none"}, "notes_on_the_results": {"notes": ["The plasma frequency is 0.79 eV in the ab plane and 3.25 along c, with a root mean square of 1.98. On their own k-mesh, these sums have 0.087 states per eV and atom at the Fermi level.", "The resistivity times λ is 292 × 10⁻¹⁶ Ω m² in the ab plane and 24.6 along c, with a harmonic mean of 63.1.", "Its free electrons move almost only along one direction. Such a metal often opens a gap by a Peierls distortion, which needs a larger cell or less symmetry than the relaxation allows.", "The remaining notes are on the crystal's structure and ground state.", "The ground state's Fermi level lies about 0.5 eV above a gap of about 2.4 eV, with 2 electrons between them for every 46 atoms. A functional without exact exchange, or a high symmetry, can spread out a carrier that the real crystal traps."]}, "run_times": {"this_property": ["r²SCAN single point with band energies, 9 runs (46 atoms, 80 k-points): from 37 s (bands at 50 k-points) to 3.7 min (bands at 630 k-points) on 16 vCPUs, summing to 15 min.", "BoltzTraP2, band interpolation and Boltzmann transport, 5 runs (46 atoms, 10 bands): from 4 s (24 irreducible k-points) to 7 s (630 irreducible k-points) on 4 vCPUs (AMD EPYC), summing to 24 s.", "Together these used 4.0 vCPU-hours."]}}